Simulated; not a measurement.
{"formula": "GaF3", "space_group": "R-3c", "property": "the band gap in LAK, TASK, mTASK or HLE17, semilocal stand-ins for a hybrid", "method": {"name": "a meta-GGA made for gaps, starting from the crystal as relaxed in r²SCAN", "program": "VASP 6.6.1", "settings": {"functional": "mTASK"}, "run_in": "mTASK", "in_general": "Each meta-GGA is self-consistent on the ground state's structure and magnetic order, without spin–orbit coupling. In our tests against measured gaps, mean errors for s–p semiconductors and wide-gap insulators were: TASK +0.1 and −0.5 eV, mTASK +0.4 and +0.5, LAK −0.2 and −2.4, HLE17 −0.3 and −1.7, and r²SCAN −0.6 and −2.5. All were low for oxides with empty d shells, and TASK averaged −0.7 in oxides and fluorides. VASP gives the levels, and our own scripts find the band edges. Any check in GPAW calls Libxc through a wrapper of our own for LAK and HLE17, and makes some of its PAW files afresh."}, "structure": {"cell": {"a": 4.937, "c": 13.103}, "sites": [["Ga", "6b", 0, 0, 0], ["F", "18e", 0.3807, 0, 0.25]], "relaxed_in": "r²SCAN", "starting_structure": "a measured one from the Crystallography Open Database"}, "values": {"band_gap_in_mTASK_in_eV": 8.2, "excess_of_the_least_direct_gap_over_the_band_gap_in_mTASK_in_eV": 0.02}, "notes_on_the_results": {"notes": ["Band gap in mTASK, by VASP, on the structure that r²SCAN gave: 8.20 eV, indirect, from the zone-boundary point k = (0, 0.5, 1) to Γ. The least direct gap is 8.22 eV, at Γ. Here k is in the reciprocal axes of the conventional cell.", "Band gap in r²SCAN itself, by our DFT code in the ground state: 6.22 eV, indirect, from a point near k = (0.11, 0.11, 0) to Γ."]}, "run_times": {"this_calculation": ["VASP, mTASK ground state and band-edge search (8 atoms, 100 k-points): 50 s on 16 vCPUs (AMD EPYC)."]}}